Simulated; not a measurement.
{"formula": "Pt7Zn12", "space_group": "Pbam", "property": "optical response and colour of a metal", "method": {"name": "r²SCAN", "program": "dft", "known_error": "In our tests on 21 metals, its reflectance near 633 nm missed the measured one by 4 percentage points in the median, but by 19 to 28 in copper, TiN and AuAl₂, and in an earlier test by 38 in VN."}, "notes": ["The spectrum is that of independent particles, without local fields or spin–orbit coupling. The free electrons' damping isn't calculated, but taken as 0.1 eV. The transitions between bands are smeared by 0.1 eV, and their lifetimes, which would smooth peaks and dips, are left out.", "The lowest plasmon is taken as the first energy at which ε₁ rises through zero with an ε₂ under 2, or under 5 if that zero is sharp. The strongest peak of energy loss can lie far higher. Over 8 eV ε₁ often grazes zero, so the plasmon can be many eV wide, and another zero could have counted. Its energy hasn't been tested against measurement."], "structure": {"cell": {"a": 6.953, "b": 28.817, "c": 2.774}, "sites": [["Pt", "2a", 0, 0, 0], ["Pt", "4g", 0.0058, 0.1442, 0], ["Pt", "4g", 0.0381, 0.7188, 0], ["Pt", "4g", 0.0369, 0.5675, 0], ["Zn", "4h", 0.1236, 0.0713, 0.5], ["Zn", "4h", 0.1309, 0.6433, 0.5], ["Zn", "4h", 0.1399, 0.216, 0.5], ["Zn", "4h", 0.183, 0.492, 0.5], ["Zn", "4h", 0.2278, 0.8006, 0.5], ["Zn", "4h", 0.2547, 0.8986, 0.5]], "relaxed_in": "r²SCAN", "starting_structure": "a measured one from the Crystallography Open Database"}, "values": {"unscreened_plasma_energy_of_free_electrons_eV": 5.85, "least_unscreened_plasma_energy_over_polarisations_eV": 5.63, "polarisation_of_plasmon_and_onset": "none, as they are those of the mean ε", "lowest_plasmon_eV": 14.3, "interband_onset_eV": null, "reflectance_percent": {"450 nm": 49, "550 nm": 54, "633 nm": 60, "650 nm": 60}, "permittivity_at_633_nm": {"ε1": -5.5, "ε2": 9.2}, "interband_ε2": {"0.5 eV": 65, "0.75 eV": 44, "1 eV": 23, "1.25 eV": 20, "1.5 eV": 13, "2 eV": 8.9, "3 eV": 9.1, "5 eV": 9.3}, "plasmonic_quality_−ε1/ε2_at_633_nm": 0.59, "colour_CIELAB": {"L*": 79, "a*": 3, "b*": 5, "C*": 6}, "sunlight_absorbed_by_an_opaque_piece_percent": 35, "daylight_through_a_10_nm_film_percent": 35, "width_of_hyperbolic_range_eV": 0.6, "absorption_of_a_small_sphere_in_water_um2_per_um3": {"400 to 700 nm": 20, "700 to 1350 nm": 6.7}, "mean_interband_ε2_from_800_to_2500_nm": 30}, "ground_state": {"method": "r²SCAN", "program": "dft", "energy_above_hull_meV_per_atom": 1, "magnetic_order": "none"}, "notes_on_the_results": {"notes": ["A reflectance is a flat surface's at normal incidence, and the colour is that of its mirror reflection in daylight. They and ε are means over polarisations. The film is free-standing, and the sunlight is AM1.5G. The sphere is far smaller than the wavelength, and a value for a range is a mean over photon energy.", "The crystal is so anisotropic that the film is calculated from the whole tensor of ε, and not from its mean. The film's value is the daylight that passes through flat grains which are much wider than the wavelength, averaged over all their orientations, for unpolarised light that falls face on. A single crystal 10 nm thick would pass 31 to 39%, depending on its orientation. A film whose grains are far smaller than its thickness would pass 36%, by Bruggeman's effective medium. We haven't tested either model of the grains against a measured film, and grains of a size between them can give a value outside both.", "The free electrons' plasma energy is 5.85 eV (5.9 along a, 6.0 along b and 5.6 along c). The mean ε₁ first rises through zero at 2.92 eV, but with an ε₂ of 9.3 that is too damped to count as a plasmon. The lowest zero that is sharp, or has little loss, is the plasmon at 14.30 eV. By axis, the lowest plasmons are: none under 8 eV (a zero at 4.12 eV is too damped) along a, none under 8 eV (a zero at 4.03 eV is too damped) along b and 1.43 eV along c.", "Up to 8 eV, the mean ε₂ of the transitions between bands has a local peak of 10 at 4.7 eV. It is already over 1 at 0.3 eV, the lowest energy that is looked at, so no onset is given. A clear window, in which it stays under 1 just above the plasmon, is looked for only where the plasmon lies under 5 eV.", "At 633 nm, by axis, ε is −13 + 10i along a, −12 + 10i along b and 9.1 + 7.1i along c. Depending on the polarisation, it reflects 75% along a, 72% along b and 32% along c, a contrast of 42 points by the unrounded values.", "Between 0.5 and 5 eV, a small sphere of it in water absorbs with its most prominent peak at 1.32 eV, where its cross-section for each volume is 18 μm² per μm³ and ε is −3.3 + 2.9i for the polarisation that absorbs most. By 5 eV that cross-section has risen further, to 53. The sphere's plasmon needs ε₁ near −3.5 and a small ε₂.", "From 1.57 eV to 2.17 eV the crystal is hyperbolic: ε₁ is negative for one polarisation and positive for another, and in both larger in size than ε₂. The loss matters least at 1.76 eV, where ε is −20 + 12i along a, −18 + 11i along b and 7.1 + 4.5i along c. Its lower end is set by the positive ε₁, and just beyond it ε is 3.1 + 3.1i along c. Its upper end is set by the negative ε₁, and just beyond it ε is −9.4 + 9.5i along a."]}, "run_times": {"this_property": ["r²SCAN single point with independent-particle optics (38 atoms, 120 k-points, 60-point k-mesh for the optics, 519 bands, k·p interpolation between the k-points): 5.8 min on 16 vCPUs (AMD EPYC)."]}}